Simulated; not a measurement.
{"formula": "BaGa2O3S", "space_group": "Imm2", "property": "surface energy and band edges", "of": {"face": "(0 1 1)", "terminations": ["BaO2, with Ba at 0.80 Å beneath it as cut", "O, with 2 Ga at 0.55 Å beneath it as cut"]}, "method": {"name": "r²SCAN on a slab", "program": "dft"}, "notes": ["The cut breaks 7.9 Ba–S (3.27 to 3.28 Å), 5.9 Ba–O (2.93 to 2.97 Å) and 3.9 Ga–O (1.85 Å) bonds per nm², for the two new faces together.", "The slab's two sides differ, so its energy and stress are their means, and any pair of numbers is in the order of the terminations.", "The slab is bare and stoichiometric. A learned potential (PET-OMat) chose its cut.", "The remaining notes are on the crystal's structure and ground state.", "The gap in r²SCAN is typically 20 to 30% too narrow, by our tests."], "caution": "Some of these results are doubtful; see the notes after them.", "structure": {"cell": {"a": 8.957, "b": 9.911, "c": 5.509}, "sites": [["Ba", "2a", 0, 0, 0], ["Ba", "2b", 0, 0.5, 0.3278], ["Ga", "8e", 0.1951, 0.1879, 0.4879], ["O", "4d", 0, 0.2017, 0.3883], ["O", "8e", 0.2176, 0.1717, 0.8188], ["S", "4c", 0.304, 0, 0.3303]], "relaxed_in": "r²SCAN", "starting_structure": "a calculated one, made by putting other elements into a structure from the Materials Project or the Crystallography Open Database and relaxing it with the learned potential PET-OMat", "slab": {"atoms": 70, "thickness_A": 24.1, "surface_cell": {"a": 7.23, "b": 7.23, "gamma": 103.4}}}, "values": {"mean_surface_energy_J_per_m2": null, "ionisation_energy_eV": null, "electron_affinity_eV": null}, "ground_state": {"method": "r²SCAN", "program": "dft", "energy_above_hull_meV_per_atom": 14, "magnetic_order": "none"}, "notes_on_the_results": {"notes": ["As cut, the slab has an electric field inside, from a polar cut or from charge that passes between its sides, and it wasn't relaxed. Another termination of this face needn't have one. Such a field tilts a slab's levels, and makes its energy depend on its thickness. So its figures are unreliable, and none is given as a value."], "on_the_method": {"known_error": "None applies, since it gives no value."}}, "run_times": {"this_property": ["The learned potential PET-OMat, first guess at the structure, which DFT may not use (14 atoms): 12 s on 4 vCPUs (AMD EPYC).", "The learned potential PET-OMat, screening and relaxations of candidate slabs, 4 runs (at most 128 atoms): from 2.2 min (1 face) to 6.2 min (12 faces) on 16 vCPUs, summing to 14 min.", "r²SCAN single point, 12 runs: from 14 s (28 atoms, 12 k-points, cell with vacuum) to 4.8 min (84 atoms, 48 k-points, cell with vacuum) on 16 vCPUs (AMD EPYC), summing to 13 min.", "r²SCAN single point, 9 runs: from 12 s (14 atoms, 48 k-points) to 58 s (42 atoms, 12 k-points, cell with vacuum) on 4 vCPUs, summing to 4.3 min.", "r²SCAN relaxation in a fixed cell (42 atoms, 6 k-points, cell with vacuum, 5 steps): 5 s on one H100 GPU.", "r²SCAN relaxation in a fixed cell, 5 runs (cell with vacuum): from 25 s (42 atoms, 6 k-points, 6 steps) to 50 s (70 atoms, 6 k-points, 8 steps) on 16 vCPUs (AMD EPYC), summing to 3.1 min.", "r²SCAN single point with band energies, 3 runs (12 k-points, cell with vacuum): from 53 s (42 atoms, bands at 29 k-points) to 1.8 min (70 atoms, bands at 22 k-points) on 16 vCPUs, summing to 4.2 min.", "r²SCAN single point with band energies, 2 runs (14 atoms, bands at 1 k-point): 10 s (32 k-points) and 12 s (45 k-points) on 4 vCPUs (AMD EPYC).", "HSE06 single point with band energies (14 atoms, 32 k-points, bands at 2 k-points): 18 s on 16 vCPUs (AMD EPYC).", "HSE06 single point, 3 runs (6 k-points, cell with vacuum): from 55 s (28 atoms) to 84 s (42 atoms) on 16 vCPUs (AMD EPYC), summing to 3.6 min.", "Together these used 10 vCPU-hours and 5 s of an H100.", "These runs were for 5 cuts of its faces together."]}}